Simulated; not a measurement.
{"step": "Al(CH3CH(CH2)CH3)Br* → Al(CH3CH(CH2)CH3)* + Br*", "abbreviations": {"CH3CH(CH2)CH3": "isobutyl, C4H9"}, "face": "γ-TiAl(110)", "about": "Part of a network of reactions for the thermal atomic layer deposition of TiAl on itself. The slab was cut from the crystal at rev-vdW-DF2's lattice (a = 2.808, c = 4.064 Å), and is 8.4 Å thick, with its lowest 57% of atoms held and Al outermost. Its indices are those of the usual four-atom cell, whose a is √2 times that one. In rev-vdW-DF2 it had the lowest surface energy, by only 1 to 3%, of 8 endings of 5 low-index faces that aren't polar, each in its smallest cell, at chemical potentials midway between those of the film's equilibria with its two neighbouring solids. In rev-vdW-DF2's tests of this slab with Cl, CO and an adatom, a finer k-mesh than the energies' moved an energy of adsorption by up to 0.02 eV (1.3%), a wider cell (where the site was the same) by 0.02 eV (1.4%), and more held layers by 0.09 eV (6.0%), where the percentages are of those energies' mean size. The film is taken to be this form of the crystal, though it may grow in another, or be amorphous. The clean slab has no moment in rev-vdW-DF2, but r²SCAN+rVV10 has a magnetic state that is 5 meV an atom lower, which isn't used.", "method": "Plane-wave PAW DFT in our DFT code. rev-vdW-DF2 made the structures and vibrations, from starts that learned potentials proposed, and r²SCAN+rVV10, optB88-vdW and RPBE are single points on those structures. optB88-vdW is close kin to rev-vdW-DF2, so their agreement shows little, and RPBE has no dispersion, so it binds large fragments too weakly. A star marks what is adsorbed. Each fragment is alone in its cell on a clean face, where a film that grows is crowded and rough. Energies are electronic, with no zero-point energy unless they say so. The slab is Al48Ti36, with its lowest 48 atoms held, in a cell of 1.37 nm² by 27.5 Å, with a dipole correction. Its k-mesh is 2×2 shifted for structures and 3×3 for energies, which are extrapolated from a Gaussian smearing of 0.2 eV. Each energy had a search for lower electronic states. rev-vdW-DF2's also tested for a magnet, and the other methods have spin only where it found one. Wavenumbers are with the slab held still, so by the reduced mass the stretch of a bond to one of its atoms is too low, by up to about half where that atom is much the lighter. Reactants and products are each at their lowest found, and apart, from runs that aren't among those timed here. Atoms count as bonded within 1.22 times the sum of their covalent radii plus 0.1 Å, and hollows of different stacking aren't told apart.", "search": "The learned potential PET-MAD began 18 scans and 40 guesses with the bonds half made, and refined the lowest, which it also tried at 24 other places. Another learned potential climbed from 32 copies of the lowest tops. DFT tried 3 of the lowest paths, and a lower one may exist. Moves between sites and conformers are taken to be faster than the step. One calculator jumped between all these structures, which is the likely cause of any warning on its trajectory's energy.", "known_errors": ["Against 15 barriers of small molecules on Ru, Rh, Ir and NiAl, derived from measurements (three are those of functionals that match molecular beams, one of them RPBE), the mean absolute error was 0.41 eV (46% of the mean size) in rev-vdW-DF2, 0.50 (55%) in r²SCAN+rVV10, 0.35 (39%) in optB88-vdW and 0.16 (18%) in RPBE. On average rev-vdW-DF2 put the 7 from the gas 0.56 eV (77%) too low, the 5 splittings on the surface 0.29 eV (31%) too low and the 3 recombinations 0.28 eV (22%) too high. In rev-vdW-DF2, 29 differences between them of over 0.2 eV (0.87 on average) were 58% off, and 86% had the right sign. So rev-vdW-DF2 missed our pass mark (0.2 eV and 25%, with differences under 50% off and 85% right in sign). RPBE met it. Trends between faces are barely tested. No measured case had a halogen, a precursor or a large ligand, or was on Mo or a silicide.", "In all 26 whole reactions that were checked against tabulated enthalpies (of metal halides, carbonyls and RuO₄), all four methods put the way from the gaseous precursor to the film too far uphill, by a mean 1.6 to 1.9 eV a molecule (47% to 57% of the mean size). Their spread doesn't show this error, and how it's shared among the steps is unknown.", "A random 162 steps were searched again on PET-MAD alone, about three times as hard and from another seed. In rev-vdW-DF2 its top was over 0.1 eV lower (about 14% of a typical barrier) in 24, and that much higher in 11. Only 10 of the lower ones were converged saddles that lead to the products, and those were at most 0.5 eV lower.", "As a test of the program alone, VASP made r²SCAN+rVV10 single points on the same structures for 1099 steps of smaller fragments without spin. Its barriers differed from our DFT code's by a mean 0.004 eV (0.6% of their mean size), and by at most 0.03."], "outcome": "The top is a saddle that was converged on DFT's forces, with a negative curvature along its mode. DFT relaxations from its two sides gave the structures before and after it. Those could stop at 0.05 eV/Å, so either may be a shelf and no true minimum. The Al–Br distance is already 3.19 Å in the minimum before this saddle, which is past what counts as a bond. DFT also followed that first stretch, and its top lies 0.00 eV lower in rev-vdW-DF2, though that is no converged saddle.", "top_above_the_reactants_eV": {"rev-vdW-DF2": 0.1, "r²SCAN+rVV10": 0.12, "optB88-vdW": 0.09, "RPBE": 0.08, "range": "0.04 eV, of values near zero (0.03 eV without RPBE)"}, "reaction_energy_eV": {"rev-vdW-DF2": 0.08, "r²SCAN+rVV10": 0.09, "optB88-vdW": 0.09, "RPBE": 0.01, "range": "0.08 eV, of values near zero (0.01 eV without RPBE)", "signs": "too near zero to tell"}, "rates": {"about": "By transition-state theory, at kT/h over the highest in free energy of the top and the two sides, with no tunnelling, diffusion or count of equivalent paths. Where two fragments meet, a constant is per site, and is to be multiplied by both coverages. The adsorbate's atoms vibrate harmonically on a rigid slab, with imaginary modes and those under 50 cm⁻¹ raised to that, which understates the entropy of what is loosely bound.", "°C": [200, 300, 400], "forward": {"rev-vdW-DF2_zero_point_change_to_the_top_eV": 0.0, "rev-vdW-DF2_prefactor_over_the_top_at_300_°C_per_s": "1.6e+12", "log10_rate_constant_per_s": {"rev-vdW-DF2": [11.1, 11.3, 11.5], "r²SCAN+rVV10": [10.9, 11.1, 11.3], "optB88-vdW": [11.2, 11.4, 11.5], "RPBE": [11.3, 11.5, 11.6], "range": [0.4, 0.4, 0.3], "range_without_RPBE": [0.3, 0.3, 0.2]}}, "backward": {"rev-vdW-DF2_zero_point_change_to_the_top_eV": 0.0, "rev-vdW-DF2_prefactor_over_the_top_at_300_°C_per_s": "1.1e+12", "log10_rate_constant_per_s": {"rev-vdW-DF2": [11.8, 11.9, 11.9], "r²SCAN+rVV10": [11.7, 11.8, 11.8], "optB88-vdW": [12.1, 12.1, 12.1], "RPBE": [11.3, 11.4, 11.5], "range": [0.8, 0.7, 0.6], "range_without_RPBE": [0.4, 0.3, 0.3]}}}, "in_rev-vdW-DF2": {"apart": {"Al(CH3CH(CH2)CH3)Br*": "Al to 4 Al and 1 Ti; Br to 1 Al", "Al(CH3CH(CH2)CH3)*": "Al to 4 Al and 1 Ti", "Br*": "Br to 2 Al"}, "along_the_path": {"before": {"eV_against_the_top_on_the_structures_mesh": 0.0, "parting_Al1–Br2_Å": 3.19, "bonded": "Al to 4 Al and 1 Ti; Br to 1 Al"}, "top": {"eV_against_the_top_on_the_structures_mesh": 0.0, "parting_Al1–Br2_Å": 3.45, "bonded": "Al to 4 Al and 1 Ti; Br to 1 Al"}, "after": {"eV_against_the_top_on_the_structures_mesh": -0.07, "parting_Al1–Br2_Å": 3.83, "bonded": "Al to 4 Al and 1 Ti; Br to 2 Al"}}, "at_the_top": {"bonds_to_the_slab_Å": {"Al1–Ti(s)": [2.6], "Al1–Al(s)": [2.76, 2.78, 2.95, 2.97], "Br2–Al(s)": [2.43]}, "own_bonds_Å": {"Al1–C3": 1.99, "C3–C6": 1.54, "C6–C8": 1.53, "C6–C12": 1.53}, "bader_charge_e": -0.82, "bader_charges_e": {"Al1": 0.65, "Br2": -0.78, "C3": -0.68, "C6": 0.09, "C8": 0.02, "C12": 0.01}, "work_function_eV": {"clean": 4.29, "with_it": 4.41}, "d_band_centre_of_the_bonded_atoms_when_clean_eV": 1.13, "largest_move_of_a_slab_atom_Å": 0.21, "wavenumbers_cm-1": "17i 33 40 48 75 85 107 131 151 197 227 240 268 344 365 482 573 648 787 893 938 946 1000 1004 1145 1161 1181 1283 1312 1346 1362 1385 1420 1431 1438 1448 2869 2881 2894 2904 2960 2966 2973 2997 3012", "structure_Å": "Al1 0.00 0.00 1.27; Br2 -2.18 -2.39 2.48; C3 0.11 0.47 3.21; H4 -0.83 0.11 3.65; H5 0.07 1.57 3.24; C6 1.31 -0.04 4.03; H7 1.13 0.25 5.08; C8 1.43 -1.56 3.99; H9 0.50 -2.05 4.31; H10 1.65 -1.91 2.96; H11 2.25 -1.92 4.64; C12 2.63 0.62 3.61; H13 2.56 1.72 3.63; H14 3.45 0.32 4.27; H15 2.91 0.32 2.58; Ti(s) -0.08 -0.28 -1.31; Al(s) 2.07 -1.67 -0.01; Al(s) -2.19 -1.67 0.16; Al(s) 2.15 1.12 -0.04; Al(s) -2.19 1.14 -0.01"}}, "run_times": ["a search for a fragment's poses with the learned potential PET-MAD (99 atoms): 1,692 s on 16 vCPUs (Intel Xeon).", "a search for a step's saddles with the learned potential PET-MAD (99 atoms): 575 s on 16 vCPUs (AMD EPYC).", "rev-vdW-DF2 search for a saddle and its ends in our DFT code, with the learned potential PET-MAD choosing the steps, 3 runs (99 atoms): 535 to 808 s each on 16 vCPUs (Intel Xeon).", "rev-vdW-DF2 relaxation of a slab in our DFT code (84 atoms): 24 s on 16 vCPUs (AMD EPYC).", "rev-vdW-DF2 single point on a slab in our DFT code, with a search for lower electronic states, 3 runs (84 to 99 atoms): 22 to 515 s each on 16 vCPUs (AMD EPYC).", "r²SCAN+rVV10 single point on a slab in our DFT code, with a search for lower electronic states, 2 runs (84 to 99 atoms): 122 to 232 s each on 16 vCPUs (AMD EPYC, Intel Xeon).", "optB88-vdW single point on a slab in our DFT code, with a search for lower electronic states, 2 runs (84 to 99 atoms): 37 to 49 s each on 16 vCPUs (AMD EPYC).", "RPBE single point on a slab in our DFT code, with a search for lower electronic states, 2 runs (84 to 99 atoms): 27 to 61 s each on 16 vCPUs (AMD EPYC, Intel Xeon).", "searches for saddles and their ends with a learned potential, and not DFT (99 atoms): 29 s on one shared H100.", "rev-vdW-DF2 force constants of an adsorbate by finite differences in our DFT code, 3 runs (99 atoms): 822 to 1,299 s each on 16 vCPUs (Intel Xeon)."]}